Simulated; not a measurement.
{"material": "amorphous Mg₀.₉Ge₀.₁O₁.₁ on InGaAs₂", "family": "amorphous insulators on silicon, germanium and other cubic channels", "design": {"channel": "InGaAs2", "host": "Mg", "guest": "Ge", "share": 0.1, "nitrogen": 0}, "what": "one periodic stack of amorphous Mg₀.₉Ge₀.₁O₁.₁ and InGaAs₂(001), with two interfaces", "formula": "Ga24In24Mg76As40Ge8O104", "method": "A stack is periodic, with two abrupt interfaces on InGaAs₂(001), and has no native oxide, interlayer, hydrogen or fixed charge. Both of the channel's faces end in Ga and In. The insulator has just enough extra anions to take the electrons of the faces' cut bonds. The channel is an unstrained, ordered cell of eight atoms, and not a random alloy. The insulator was melted and quenched between the faces by the learned potential PET-MAD, with every mass set to 25 u, under restraints that keep the channel whole, its back bonds free of anions, the anions apart and the film unpolarised. Then r²SCAN relaxed it for up to about eight steps at one k-point, with the channel's inner planes held, and lined up the two sides by the potentials at their atoms. The insulator's edges are medians over 6 cells of the glass alone, which PET-MAD quenched and r²SCAN relaxed. They are from PBE0 with 1/ε∞ of exact exchange, in one snapshot of PET-MAD's zero-point and 300 K vibrations. The channel's edges are HSE06's at r²SCAN's lattice, with the valence edge raised as spin–orbit coupling raises r²SCAN's. The code is our DFT code, but for the channel's lattice and spin–orbit shift and the glass's ε∞, which are VASP's.", "check_against_measurements": {"summary": "This method failed its check, against internal photoemission from one group on 12 channels and photoemission from seven groups on silicon. Between channels, a change in the insulator's conduction edge over the channel's valence edge was 0.68 eV off (root mean square), where 0.5 was allowed and predicting no change gives 0.70. A change of insulator was 0.69 eV off for electrons, against 0.64, and 0.87 for holes, against 0.92. Without silica, both were about twice as far off as predicting no change. Against internal photoemission, the conduction edges of insulators other than silica lay 0.5 eV too low on silicon, on average, and 0.5 eV too high on germanium. Barriers for holes were 0.7 eV too high on average, and Al₂O₃'s and HfO₂'s on silicon 0.9 to 2.3 eV too high. Nine of the alloy channels weren't compared, SiGe among them. The channel's gap, which the barrier for electrons subtracts, is unchecked, as are the density, the permittivity and the bonds.", "properties": {}}, "caveats": ["The potential feels no long-range field, and it sets where the ions near the interface end up, and so the interface's dipole. Melting eight pairs again in r²SCAN moved their mean barriers by up to 0.7 eV, and the standard errors leave that out.", "A stack has a gap if r²SCAN gives it over 0.3 eV at its one k-point. The others are averaged in, and the mean is unsound if they are the majority.", "By our own rule, a cell is partly crystallised if its cations' strongest Bragg peak is over half a perfect crystal's. Glassy ones have 0.15 to 0.4 of it, and some lie between.", "The hybrid's gaps of these glasses can miss those of real films by about 2 eV either way. Silica's is 9.9 eV against a measured 8.9 (Afanas'ev and Stesmans, 2000)."], "this_stack": {"electron_barrier_ev": 2.345, "hole_barrier_ev": 2.877, "r2scan_gap_at_one_k_point_ev": 1.508}, "mean_of_all_stacks": {"electron_barrier_ev": 2.107, "hole_barrier_ev": 3.115, "percent_with_a_gap": 90.0}, "partly_crystallised": false, "strongest_bragg_peak_of_the_cations": 0.142, "mean_atom_of_the_channel_faces": {"bonds_to_insulator_anions": 2.188, "bonds_to_insulator_cations": 0.75, "bonds_along_the_face": 0.0, "share_with_under_four_bonds": 0.062}, "largest_force_left_ev_angstrom": 0.065, "quench_ps": 13.8, "structure_from_learned_potential": {"lattice_angstrom": [[11.782, 0.0, 0.0], [0.0, 11.782, 0.0], [0.0, 0.0, 33.419]], "sites_fractional": [["Ga", 0.0282, 0.0235, 0.4354], ["In", 0.2221, 0.2495, 0.4472], ["Ga", 0.021, 0.5293, 0.4375], ["In", 0.2359, 0.7608, 0.446], ["Ga", 0.5047, 0.0508, 0.4386], ["In", 0.7433, 0.2676, 0.4558], ["Ga", 0.502, 0.5105, 0.4313], ["In", 0.7171, 0.7327, 0.4339], ["As", 0.1158, 0.3812, 0.3964], ["As", 0.3755, 0.1509, 0.3957], ["As", 0.1197, 0.8785, 0.3945], ["As", 0.3784, 0.6445, 0.3975], ["As", 0.6194, 0.3704, 0.3964], ["As", 0.883, 0.1432, 0.4005], ["As", 0.6102, 0.8948, 0.3981], ["As", 0.8865, 0.6354, 0.3943], ["Ga", 0.9973, 0.2526, 0.3528], ["In", 0.2577, 0.0063, 0.3521], ["Ga", 0.0015, 0.7536, 0.3504], ["In", 0.2539, 0.5049, 0.3529], ["Ga", 0.5046, 0.2546, 0.3509], ["In", 0.7603, 0.0094, 0.3543], ["Ga", 0.5018, 0.7591, 0.3526], ["In", 0.7527, 0.4996, 0.3525], ["As", 0.1151, 0.125, 0.3085], ["As", 0.385, 0.375, 0.3085], ["As", 0.1151, 0.625, 0.3085], ["As", 0.385, 0.875, 0.3085], ["As", 0.6151, 0.125, 0.3085], ["As", 0.885, 0.375, 0.3085], ["As", 0.6151, 0.625, 0.3085], ["As", 0.885, 0.875, 0.3085], ["Ga", 0.0, 0.0, 0.2644], ["In", 0.25, 0.25, 0.2644], ["Ga", 0.0, 0.5, 0.2644], ["In", 0.25, 0.75, 0.2644], ["Ga", 0.5, 0.0, 0.2644], ["In", 0.75, 0.25, 0.2644], ["Ga", 0.5, 0.5, 0.2644], ["In", 0.75, 0.75, 0.2644], ["As", 0.1151, 0.375, 0.2203], ["As", 0.385, 0.125, 0.2203], ["As", 0.1151, 0.875, 0.2203], ["As", 0.385, 0.625, 0.2203], ["As", 0.6151, 0.375, 0.2203], ["As", 0.885, 0.125, 0.2203], ["As", 0.6151, 0.875, 0.2203], ["As", 0.885, 0.625, 0.2203], ["Ga", 0.0, 0.25, 0.1763], ["In", 0.25, 0.0, 0.1763], ["Ga", 0.0, 0.75, 0.1763], ["In", 0.25, 0.5, 0.1763], ["Ga", 0.5, 0.25, 0.1763], ["In", 0.75, 0.0, 0.1763], ["Ga", 0.5, 0.75, 0.1763], ["In", 0.75, 0.5, 0.1763], ["As", 0.1151, 0.125, 0.1322], ["As", 0.385, 0.375, 0.1322], ["As", 0.1151, 0.625, 0.1322], ["As", 0.385, 0.875, 0.1322], ["As", 0.6151, 0.125, 0.1322], ["As", 0.885, 0.375, 0.1322], ["As", 0.6151, 0.625, 0.1322], ["As", 0.885, 0.875, 0.1322], ["Ga", 0.0028, 0.9982, 0.0882], ["In", 0.2461, 0.2552, 0.0847], ["Ga", 0.9939, 0.4991, 0.084], ["In", 0.2512, 0.7462, 0.0906], ["Ga", 0.4992, 0.0081, 0.0892], ["In", 0.7456, 0.2554, 0.0847], ["Ga", 0.4995, 0.4996, 0.0869], ["In", 0.7557, 0.7438, 0.0878], ["As", 0.106, 0.3727, 0.0343], ["As", 0.3995, 0.1407, 0.0441], ["As", 0.118, 0.8653, 0.0463], ["As", 0.3693, 0.6168, 0.0429], ["As", 0.6197, 0.394, 0.0367], ["As", 0.891, 0.1254, 0.0428], ["As", 0.6258, 0.8885, 0.0465], ["As", 0.8697, 0.6129, 0.0388], ["Ga", 0.0277, 0.2007, 0.9919], ["In", 0.2697, 0.9921, 0.0123], ["Ga", 0.9916, 0.7492, 0.0029], ["In", 0.2143, 0.52, 0.9864], ["Ga", 0.4786, 0.3044, 0.9929], ["In", 0.7868, 0.979, 0.9987], ["Ga", 0.5047, 0.7508, 0.0164], ["In", 0.7304, 0.5081, 0.9759], ["Mg", 0.1032, 0.5303, 0.7662], ["O", 0.0102, 0.7926, 0.543], ["O", 0.9053, 0.3935, 0.6348], ["Mg", 0.9721, 0.7955, 0.6008], ["O", 0.2074, 0.7598, 0.8659], ["O", 0.5175, 0.9913, 0.9003], ["O", 0.2078, 0.5733, 0.5469], ["Mg", 0.1321, 0.6715, 0.9083], ["Ge", 0.0069, 0.4054, 0.6723], ["O", 0.6144, 0.6038, 0.7737], ["Mg", 0.5898, 0.1864, 0.5851], ["O", 0.4562, 0.5533, 0.5669], ["O", 0.2773, 0.1955, 0.9181], ["Mg", 0.4937, 0.0266, 0.844], ["Mg", 0.2487, 0.8276, 0.6437], ["O", 0.3333, 0.9778, 0.8322], ["O", 0.277, 0.284, 0.7004], ["O", 0.0345, 0.2437, 0.5479], ["O", 0.51, 0.7322, 0.9639], ["O", 0.8982, 0.2593, 0.4896], ["O", 0.2617, 0.5551, 0.926], ["O", 0.1044, 0.0367, 0.8912], ["O", 0.2191, 0.8217, 0.5044], ["Mg", 0.6572, 0.4205, 0.8884], ["O", 0.6864, 0.7863, 0.883], ["O", 0.069, 0.6526, 0.9658], ["O", 0.7372, 0.2647, 0.5934], ["Mg", 0.8822, 0.5244, 0.5978], ["Mg", 0.2032, 0.7069, 0.8077], ["Mg", 0.6693, 0.1672, 0.9326], ["Mg", 0.2057, 0.2361, 0.5403], ["O", 0.9771, 0.4596, 0.5552], ["O", 0.1292, 0.4392, 0.642], ["Mg", 0.7553, 0.1902, 0.844], ["O", 0.2604, 0.8248, 0.7689], ["Mg", 0.9031, 0.8803, 0.8274], ["Ge", 0.6612, 0.9751, 0.7841], ["Mg", 0.2823, 0.4026, 0.7413], ["Mg", 0.6968, 0.8201, 0.6335], ["Mg", 0.0796, 0.0356, 0.6375], ["Mg", 0.6861, 0.48, 0.805], ["Mg", 0.6872, 0.9511, 0.8843], ["Mg", 0.5184, 0.1957, 0.7567], ["Mg", 0.8987, 0.8431, 0.5025], ["O", 0.7466, 0.0219, 0.9396], ["Ge", 0.6973, 0.363, 0.7228], ["Mg", 0.8566, 0.6235, 0.6804], ["O", 0.2727, 0.656, 0.6344], ["O", 0.9506, 0.4974, 0.7934], ["O", 0.33, 0.2127, 0.4969], ["Mg", 0.907, 0.3077, 0.9048], ["O", 0.591, 0.5042, 0.9345], ["Mg", 0.0237, 0.5093, 0.848], ["Mg", 0.5196, 0.9323, 0.6016], ["O", 0.7325, 0.2725, 0.8945], ["O", 0.528, 0.3179, 0.5548], ["Mg", 0.5369, 0.5263, 0.5129], ["Mg", 0.7414, 0.3735, 0.6411], ["Mg", 0.8755, 0.1695, 0.6823], ["O", 0.6045, 0.777, 0.5855], ["O", 0.59, 0.3655, 0.8349], ["O", 0.1733, 0.205, 0.8303], ["O", 0.8809, 0.076, 0.5576], ["O", 0.5591, 0.8822, 0.81], ["O", 0.4526, 0.9824, 0.4851], ["O", 0.2275, 0.058, 0.5537], ["O", 0.5933, 0.9358, 0.6535], ["Mg", 0.2512, 0.3198, 0.6436], ["Mg", 0.4407, 0.5784, 0.7697], ["O", 0.6365, 0.0326, 0.5684], ["O", 0.4421, 0.1938, 0.8106], ["O", 0.4191, 0.4536, 0.4782], ["Mg", 0.1907, 0.3732, 0.8286], ["O", 0.9533, 0.979, 0.4799], ["O", 0.7703, 0.3647, 0.7682], ["O", 0.4538, 0.6829, 0.8952], ["O", 0.068, 0.6981, 0.7696], ["Mg", 0.9053, 0.2178, 0.5909], ["Mg", 0.7761, 0.8593, 0.7174], ["O", 0.8583, 0.4285, 0.9435], ["O", 0.1425, 0.0972, 0.9894], ["O", 0.9814, 0.1701, 0.7677], ["O", 0.063, 0.3689, 0.876], ["Ge", 0.447, 0.3418, 0.8253], ["Mg", 0.651, 0.7238, 0.8234], ["O", 0.8976, 0.7374, 0.7237], ["O", 0.2595, 0.3353, 0.5831], ["O", 0.1406, 0.7481, 0.6898], ["Mg", 0.6944, 0.7491, 0.5342], ["O", 0.2856, 0.5624, 0.7262], ["O", 0.8056, 0.7131, 0.4876], ["O", 0.6993, 0.5595, 0.8571], ["O", 0.4475, 0.1039, 0.597], ["Mg", 0.5067, 0.8483, 0.6945], ["O", 0.1384, 0.3682, 0.7672], ["Mg", 0.3135, 0.3571, 0.9182], ["Mg", 0.4454, 0.8426, 0.9222], ["Ge", 0.99, 0.3651, 0.5128], ["O", 0.9001, 0.8545, 0.9768], ["O", 0.6016, 0.1505, 0.4724], ["O", 0.9553, 0.6484, 0.6283], ["O", 0.5508, 0.3456, 0.7295], ["O", 0.7229, 0.4912, 0.6951], ["Mg", 0.6847, 0.3898, 0.5576], ["O", 0.4697, 0.6781, 0.7033], ["Mg", 0.416, 0.3982, 0.5874], ["O", 0.721, 0.7281, 0.6796], ["O", 0.9933, 0.2927, 0.7053], ["Mg", 0.1619, 0.9539, 0.7668], ["O", 0.3431, 0.888, 0.6887], ["Mg", 0.3937, 0.8395, 0.8043], ["O", 0.396, 0.4159, 0.7834], ["Mg", 0.1127, 0.6835, 0.5189], ["Mg", 0.6397, 0.053, 0.7001], ["O", 0.8695, 0.9152, 0.8827], ["O", 0.3503, 0.3862, 0.8619], ["O", 0.7162, 0.4992, 0.605], ["O", 0.6792, 0.3898, 0.4968], ["O", 0.1088, 0.8893, 0.6127], ["Mg", 0.1254, 0.2129, 0.8874], ["O", 0.6127, 0.5975, 0.4576], ["Mg", 0.1775, 0.925, 0.8564], ["O", 0.3786, 0.4081, 0.9697], ["Mg", 0.9696, 0.1195, 0.5111], ["O", 0.0018, 0.5332, 0.7], ["Mg", 0.9472, 0.3412, 0.7676], ["O", 0.2396, 0.0942, 0.6413], ["Mg", 0.1341, 0.448, 0.5796], ["O", 0.3282, 0.9614, 0.9518], ["O", 0.7413, 0.9072, 0.5198], ["Mg", 0.3716, 0.5631, 0.6731], ["Ge", 0.7775, 0.978, 0.566], ["Mg", 0.0302, 0.1214, 0.8215], ["Mg", 0.1319, 0.2201, 0.7388], ["Mg", 0.3243, 0.6407, 0.5801], ["O", 0.8079, 0.9357, 0.7806], ["O", 0.1744, 0.5451, 0.8236], ["O", 0.9812, 0.6238, 0.8861], ["O", 0.347, 0.8967, 0.5977], ["Ge", 0.0411, 0.7827, 0.7266], ["O", 0.1416, 0.6076, 0.4652], ["Mg", 0.2516, 0.4942, 0.4958], ["Mg", 0.9353, 0.5719, 0.9388], ["Mg", 0.7668, 0.5419, 0.49], ["O", 0.8258, 0.7316, 0.8176], ["Mg", 0.1128, 0.6119, 0.6573], ["Mg", 0.9036, 0.6494, 0.7783], ["O", 0.6742, 0.5867, 0.5366], ["Mg", 0.6033, 0.0135, 0.5097], ["O", 0.8229, 0.8749, 0.6], ["O", 0.6656, 0.0529, 0.8365], ["O", 0.9288, 0.4781, 0.4785], ["Mg", 0.1945, 0.0584, 0.9369], ["Mg", 0.6193, 0.6583, 0.9096], ["O", 0.0391, 0.9306, 0.7272], ["O", 0.6209, 0.9034, 0.7348], ["Mg", 0.3308, 0.6247, 0.8633], ["O", 0.239, 0.0909, 0.7501], ["Mg", 0.9395, 0.0541, 0.903], ["Mg", 0.8157, 0.8215, 0.9278], ["Mg", 0.6276, 0.6283, 0.7146], ["O", 0.1416, 0.3664, 0.4971], ["Mg", 0.4454, 0.2897, 0.6873], ["Mg", 0.4353, 0.5755, 0.9429], ["O", 0.5243, 0.2084, 0.9531], ["Mg", 0.4175, 0.0976, 0.9307], ["O", 0.6524, 0.1096, 0.7606], ["O", 0.815, 0.0228, 0.7011], ["Mg", 0.1486, 0.8971, 0.5535], ["O", 0.7329, 0.2606, 0.6856], ["Mg", 0.2913, 0.1206, 0.8062], ["Mg", 0.9128, 0.0297, 0.7497], ["Ge", 0.3138, 0.0448, 0.5987], ["O", 0.1441, 0.0972, 0.4663], ["O", 0.9864, 0.1957, 0.9389], ["O", 0.0566, 0.9537, 0.8129], ["O", 0.9704, 0.1475, 0.6369], ["O", 0.7871, 0.656, 0.9372], ["Mg", 0.328, 0.0586, 0.6997], ["Mg", 0.2988, 0.7426, 0.7206], ["O", 0.9134, 0.1703, 0.859], ["Mg", 0.8231, 0.6636, 0.8711], ["O", 0.3796, 0.6755, 0.8101], ["Mg", 0.4848, 0.2849, 0.4987], ["Mg", 0.2973, 0.0399, 0.4974], ["O", 0.4788, 0.1321, 0.7029], ["O", 0.4087, 0.4083, 0.6468], ["Mg", 0.6021, 0.6089, 0.5892]]}, "structure_after_r2scan": {"lattice_angstrom": [[11.782, 0.0, 0.0], [0.0, 11.782, 0.0], [0.0, 0.0, 33.419]], "sites_fractional": [["Ga", 0.0261, 0.0149, 0.4375], ["In", 0.2195, 0.2386, 0.4492], ["Ga", 0.0155, 0.5164, 0.4384], ["In", 0.2297, 0.7459, 0.4477], ["Ga", 0.5014, 0.0385, 0.44], ["In", 0.7346, 0.256, 0.458], ["Ga", 0.4962, 0.4999, 0.4332], ["In", 0.7115, 0.7193, 0.436], ["As", 0.1148, 0.3723, 0.3975], ["As", 0.3753, 0.1447, 0.397], ["As", 0.1169, 0.87, 0.396], ["As", 0.3772, 0.6384, 0.3988], ["As", 0.617, 0.3634, 0.3977], ["As", 0.8829, 0.1392, 0.4022], ["As", 0.6096, 0.8861, 0.3996], ["As", 0.8845, 0.6305, 0.3953], ["Ga", 0.9952, 0.2489, 0.3532], ["In", 0.2536, 0.0016, 0.3535], ["Ga", 0.9988, 0.7507, 0.351], ["In", 0.2507, 0.5009, 0.3538], ["Ga", 0.5013, 0.2505, 0.3514], ["In", 0.7583, 0.0063, 0.3556], ["Ga", 0.4995, 0.7558, 0.3533], ["In", 0.7496, 0.4956, 0.3533], ["As", 0.1151, 0.125, 0.3085], ["As", 0.385, 0.375, 0.3085], ["As", 0.1151, 0.625, 0.3085], ["As", 0.385, 0.875, 0.3085], ["As", 0.6151, 0.125, 0.3085], ["As", 0.885, 0.375, 0.3085], ["As", 0.6151, 0.625, 0.3085], ["As", 0.885, 0.875, 0.3085], ["Ga", 0.0, 0.0, 0.2644], ["In", 0.25, 0.25, 0.2644], ["Ga", 0.0, 0.5, 0.2644], ["In", 0.25, 0.75, 0.2644], ["Ga", 0.5, 0.0, 0.2644], ["In", 0.75, 0.25, 0.2644], ["Ga", 0.5, 0.5, 0.2644], ["In", 0.75, 0.75, 0.2644], ["As", 0.1151, 0.375, 0.2203], ["As", 0.385, 0.125, 0.2203], ["As", 0.1151, 0.875, 0.2203], ["As", 0.385, 0.625, 0.2203], ["As", 0.6151, 0.375, 0.2203], ["As", 0.885, 0.125, 0.2203], ["As", 0.6151, 0.875, 0.2203], ["As", 0.885, 0.625, 0.2203], ["Ga", 0.0, 0.25, 0.1763], ["In", 0.25, 0.0, 0.1763], ["Ga", 0.0, 0.75, 0.1763], ["In", 0.25, 0.5, 0.1763], ["Ga", 0.5, 0.25, 0.1763], ["In", 0.75, 0.0, 0.1763], ["Ga", 0.5, 0.75, 0.1763], ["In", 0.75, 0.5, 0.1763], ["As", 0.1151, 0.125, 0.1322], ["As", 0.385, 0.375, 0.1322], ["As", 0.1151, 0.625, 0.1322], ["As", 0.385, 0.875, 0.1322], ["As", 0.6151, 0.125, 0.1322], ["As", 0.885, 0.375, 0.1322], ["As", 0.6151, 0.625, 0.1322], ["As", 0.885, 0.875, 0.1322], ["Ga", 0.0022, 0.9974, 0.0882], ["In", 0.2459, 0.2548, 0.0847], ["Ga", 0.9956, 0.4971, 0.0844], ["In", 0.2516, 0.7448, 0.0906], ["Ga", 0.5007, 0.0068, 0.0894], ["In", 0.7464, 0.2539, 0.085], ["Ga", 0.5006, 0.4974, 0.0872], ["In", 0.756, 0.7433, 0.0878], ["As", 0.1042, 0.3682, 0.0352], ["As", 0.4003, 0.139, 0.0449], ["As", 0.1136, 0.8608, 0.0471], ["As", 0.3688, 0.6123, 0.0434], ["As", 0.6165, 0.3862, 0.038], ["As", 0.8896, 0.1224, 0.0432], ["As", 0.6255, 0.8875, 0.0462], ["As", 0.868, 0.6061, 0.0405], ["Ga", 0.028, 0.1929, 0.9924], ["In", 0.2701, 0.9855, 0.0157], ["Ga", 0.9906, 0.7399, 0.0044], ["In", 0.2164, 0.5119, 0.9886], ["Ga", 0.4752, 0.2932, 0.9938], ["In", 0.7881, 0.9745, 0.9983], ["Ga", 0.5082, 0.7437, 0.0183], ["In", 0.7325, 0.4903, 0.9778], ["Mg", 0.0884, 0.5077, 0.767], ["O", 0.9998, 0.7745, 0.5432], ["O", 0.8936, 0.3702, 0.6335], ["Mg", 0.9589, 0.7722, 0.6009], ["O", 0.2043, 0.7411, 0.8673], ["O", 0.5162, 0.973, 0.9044], ["O", 0.2006, 0.5581, 0.5493], ["Mg", 0.1296, 0.6541, 0.9096], ["Ge", 0.9922, 0.3866, 0.6719], ["O", 0.6242, 0.5866, 0.7781], ["Mg", 0.575, 0.1596, 0.5898], ["O", 0.451, 0.5341, 0.567], ["O", 0.2756, 0.1815, 0.9205], ["Mg", 0.4913, 0.0004, 0.8479], ["Mg", 0.2405, 0.8016, 0.6453], ["O", 0.3311, 0.9593, 0.8337], ["O", 0.2679, 0.2662, 0.7012], ["O", 0.0278, 0.2299, 0.5501], ["O", 0.5229, 0.7168, 0.9666], ["O", 0.8858, 0.2467, 0.4932], ["O", 0.2588, 0.5395, 0.927], ["O", 0.1035, 0.0157, 0.8951], ["O", 0.2118, 0.801, 0.5063], ["Mg", 0.6436, 0.4059, 0.889], ["O", 0.6868, 0.7706, 0.8876], ["O", 0.0697, 0.6428, 0.9681], ["O", 0.7252, 0.2338, 0.5972], ["Mg", 0.8569, 0.5042, 0.5966], ["Mg", 0.1959, 0.6837, 0.8092], ["Mg", 0.6714, 0.1642, 0.9333], ["Mg", 0.1991, 0.2203, 0.5429], ["O", 0.9665, 0.4469, 0.5559], ["O", 0.1178, 0.4201, 0.6433], ["Mg", 0.7547, 0.1717, 0.8447], ["O", 0.2546, 0.8008, 0.7707], ["Mg", 0.9013, 0.8606, 0.8303], ["Ge", 0.6547, 0.9539, 0.7872], ["Mg", 0.2711, 0.3868, 0.7415], ["Mg", 0.6959, 0.7962, 0.6355], ["Mg", 0.0688, 0.0054, 0.6391], ["Mg", 0.6922, 0.4595, 0.8081], ["Mg", 0.6895, 0.9368, 0.8879], ["Mg", 0.511, 0.1737, 0.7576], ["Mg", 0.8932, 0.8314, 0.5026], ["O", 0.7526, 0.0226, 0.9398], ["Ge", 0.6917, 0.3371, 0.7254], ["Mg", 0.8436, 0.6054, 0.6802], ["O", 0.2791, 0.631, 0.6379], ["O", 0.9354, 0.476, 0.7947], ["O", 0.3236, 0.2, 0.4998], ["Mg", 0.9066, 0.2931, 0.9061], ["O", 0.5906, 0.487, 0.9375], ["Mg", 0.0164, 0.4901, 0.8487], ["Mg", 0.5128, 0.9052, 0.605], ["O", 0.7322, 0.2655, 0.8936], ["O", 0.5165, 0.2881, 0.5581], ["Mg", 0.5389, 0.513, 0.5136], ["Mg", 0.7303, 0.345, 0.6431], ["Mg", 0.8691, 0.1443, 0.6848], ["O", 0.5999, 0.7553, 0.5885], ["O", 0.5763, 0.3595, 0.8359], ["O", 0.1676, 0.1832, 0.8316], ["O", 0.8712, 0.0629, 0.56], ["O", 0.5553, 0.8603, 0.8145], ["O", 0.4457, 0.9693, 0.486], ["O", 0.221, 0.036, 0.5561], ["O", 0.5888, 0.9097, 0.6567], ["Mg", 0.2456, 0.3107, 0.6452], ["Mg", 0.454, 0.5663, 0.7745], ["O", 0.6249, 0.0108, 0.5706], ["O", 0.4305, 0.1857, 0.8095], ["O", 0.4144, 0.4422, 0.4798], ["Mg", 0.1806, 0.3523, 0.8292], ["O", 0.9504, 0.9693, 0.4819], ["O", 0.7624, 0.3346, 0.7714], ["O", 0.4523, 0.6675, 0.8997], ["O", 0.0584, 0.6765, 0.7699], ["Mg", 0.8986, 0.2002, 0.5947], ["Mg", 0.7642, 0.8365, 0.7197], ["O", 0.8662, 0.4064, 0.9499], ["O", 0.1438, 0.0914, 0.9929], ["O", 0.9757, 0.1464, 0.7673], ["O", 0.0571, 0.35, 0.8769], ["Ge", 0.4359, 0.3323, 0.8239], ["Mg", 0.6534, 0.7057, 0.8274], ["O", 0.8867, 0.7176, 0.7244], ["O", 0.2512, 0.3217, 0.5853], ["O", 0.1303, 0.7295, 0.6897], ["Mg", 0.6965, 0.7341, 0.538], ["O", 0.2494, 0.5376, 0.718], ["O", 0.8012, 0.6996, 0.4889], ["O", 0.6979, 0.5422, 0.8604], ["O", 0.4362, 0.0749, 0.6022], ["Mg", 0.5092, 0.8137, 0.6973], ["O", 0.1288, 0.3458, 0.7681], ["Mg", 0.3066, 0.3446, 0.9187], ["Mg", 0.4489, 0.8267, 0.9259], ["Ge", 0.983, 0.351, 0.5142], ["O", 0.8965, 0.8443, 0.9788], ["O", 0.597, 0.1358, 0.4745], ["O", 0.8993, 0.6373, 0.626], ["O", 0.5443, 0.3225, 0.7307], ["O", 0.7198, 0.4665, 0.6988], ["Mg", 0.6713, 0.356, 0.5603], ["O", 0.4618, 0.6393, 0.7139], ["Mg", 0.4097, 0.3802, 0.5884], ["O", 0.7001, 0.7067, 0.6839], ["O", 0.9817, 0.2758, 0.7059], ["Mg", 0.1554, 0.9304, 0.7682], ["O", 0.345, 0.8531, 0.6904], ["Mg", 0.3886, 0.8197, 0.8059], ["O", 0.388, 0.4105, 0.7823], ["Mg", 0.103, 0.6645, 0.5201], ["Mg", 0.6292, 0.0269, 0.7023], ["O", 0.8702, 0.8957, 0.8859], ["O", 0.34, 0.3715, 0.8617], ["O", 0.6933, 0.4649, 0.6067], ["O", 0.6652, 0.3749, 0.5001], ["O", 0.0998, 0.8615, 0.6127], ["Mg", 0.1209, 0.1923, 0.8885], ["O", 0.6082, 0.585, 0.4602], ["Mg", 0.1745, 0.9075, 0.8586], ["O", 0.3754, 0.3966, 0.9707], ["Mg", 0.958, 0.1076, 0.5141], ["O", 0.989, 0.5148, 0.6995], ["Mg", 0.9396, 0.3169, 0.7673], ["O", 0.2308, 0.0485, 0.6455], ["Mg", 0.1233, 0.4338, 0.5813], ["O", 0.3286, 0.9492, 0.9563], ["O", 0.7366, 0.8929, 0.5217], ["Mg", 0.3762, 0.5377, 0.675], ["Ge", 0.7685, 0.9642, 0.5683], ["Mg", 0.0247, 0.1022, 0.8214], ["Mg", 0.1279, 0.1982, 0.7376], ["Mg", 0.3206, 0.6249, 0.5817], ["O", 0.8014, 0.915, 0.7846], ["O", 0.1621, 0.5238, 0.8225], ["O", 0.9807, 0.6011, 0.8891], ["O", 0.3403, 0.8653, 0.5987], ["Ge", 0.0309, 0.7608, 0.7267], ["O", 0.1359, 0.5926, 0.4665], ["Mg", 0.2466, 0.4802, 0.4977], ["Mg", 0.9397, 0.5509, 0.9425], ["Mg", 0.7647, 0.5274, 0.4923], ["O", 0.8274, 0.7113, 0.8217], ["Mg", 0.1422, 0.571, 0.6726], ["Mg", 0.8926, 0.6306, 0.7792], ["O", 0.6772, 0.5727, 0.5396], ["Mg", 0.596, 0.9964, 0.5114], ["O", 0.8155, 0.8631, 0.6021], ["O", 0.6608, 0.0357, 0.8399], ["O", 0.922, 0.4619, 0.4786], ["Mg", 0.1933, 0.0455, 0.9402], ["Mg", 0.6193, 0.6434, 0.9141], ["O", 0.0315, 0.908, 0.7294], ["O", 0.612, 0.8792, 0.739], ["Mg", 0.331, 0.6134, 0.8669], ["O", 0.2337, 0.0667, 0.7508], ["Mg", 0.9372, 0.0363, 0.9054], ["Mg", 0.8192, 0.7988, 0.9298], ["Mg", 0.6258, 0.5983, 0.719], ["O", 0.1343, 0.3525, 0.4987], ["Mg", 0.4367, 0.2643, 0.6887], ["Mg", 0.4355, 0.5568, 0.9456], ["O", 0.5251, 0.1985, 0.9542], ["Mg", 0.4178, 0.084, 0.9336], ["O", 0.6428, 0.0865, 0.7631], ["O", 0.8061, 0.9977, 0.7037], ["Mg", 0.1378, 0.8767, 0.5537], ["O", 0.7275, 0.2356, 0.6884], ["Mg", 0.2866, 0.1011, 0.8067], ["Mg", 0.905, 0.0047, 0.7515], ["Ge", 0.3041, 0.0127, 0.6011], ["O", 0.1444, 0.0848, 0.4673], ["O", 0.9888, 0.1807, 0.9397], ["O", 0.0538, 0.934, 0.8154], ["O", 0.9646, 0.1231, 0.6396], ["O", 0.7911, 0.6345, 0.9401], ["Mg", 0.325, 0.0235, 0.7007], ["Mg", 0.2917, 0.7181, 0.7223], ["O", 0.9114, 0.149, 0.8606], ["Mg", 0.8236, 0.6411, 0.8744], ["O", 0.3773, 0.6559, 0.8131], ["Mg", 0.4794, 0.2691, 0.5009], ["Mg", 0.2918, 0.0281, 0.499], ["O", 0.4703, 0.1077, 0.7046], ["O", 0.406, 0.386, 0.6485], ["Mg", 0.5957, 0.5874, 0.5904]]}, "definitions": "The barrier for holes is the channel's valence edge less the insulator's, and that for electrons is the insulator's conduction edge less the channel's. By our own rule, the glass's valence edge passes over one filled level for every 20 anions, which in oxides usually puts it 0.2 to 0.7 eV under the highest, and with nitrogen can put it further. Its conduction edge passes over up to as many empty levels that are spread over fewer than ten atoms.", "run_times": ["r²SCAN and HSE06 on the channel's crystal in our DFT code (8 atoms): 279 s on 16 vCPUs (AMD EPYC).", "melt, quench and vibrations of the glass with PET-MAD, 6 runs (128 atoms): 1,660 to 3,538 s each on 4 vCPUs (AMD EPYC, Intel Xeon).", "r²SCAN relaxation of the glass in our DFT code, 6 runs (128 atoms): 88 to 801 s each on 16 vCPUs (AMD EPYC, Intel Xeon).", "levels of the glass in our DFT code, once with HSE06 and twice with dielectric-dependent PBE0, 6 runs (128 atoms): 299 to 597 s each on 16 vCPUs (AMD EPYC, Intel Xeon).", "melt and quench of the insulator on the channel with PET-MAD, 10 runs (276 atoms): 666 to 2,208 s each on 16 vCPUs (AMD EPYC, Intel Xeon).", "r²SCAN relaxation of the stack in our DFT code, 10 runs (276 atoms): 274 to 683 s each on 16 vCPUs (AMD EPYC, Intel Xeon)."]}